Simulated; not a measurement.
{"formula": "Ti3V3C", "space_group": "Fd-3m", "property": "plasma frequency and Fermi velocity", "method": {"name": "r²SCAN", "program": "The DFT code and BoltzTraP2 26.3.1", "known_error": "In our tests on 28 metals, its plasma frequencies missed the measured ones by 13% in the median and were mostly too high, most of all in the magnets Fe and FeSn, at 1.7 and 2.6 times the measured."}, "notes": ["BoltzTraP2 interpolated the bands from 969 irreducible k-points. The sums over the Fermi surface are at 300 K, without spin–orbit coupling. The plasma frequency is Drude's, unscreened. All electrons are taken to have one mean free path λ, which isn't calculated. Correlations that make electrons heavier are left out.", "These are the figures of the magnetic order that is given, and can change much with that order.", "The remaining notes are on the crystal's structure and ground state.", "r²SCAN can give a metal moments that are too large, or that the real one lacks, and can choose the wrong order."], "structure": {"origin_choice": 2, "cell": {"a": 11.544}, "sites": [["Ti", "48f", 0.4395, 0.125, 0.125], ["V", "16c", 0, 0, 0], ["V", "32e", 0.2068, 0.2068, 0.2068], ["C", "16d", 0.5, 0.5, 0.5]], "relaxed_in": "r²SCAN", "starting_structure": "a calculated one from the Alexandria database"}, "values": {"plasma_frequency_eV": 1.71, "rms_fermi_velocity_1e5_m_per_s": 1.24, "resistivity_times_mean_free_path_1e-16_ohm_m2": 24.3, "spin_polarisation_of_current_percent": -32}, "ground_state": {"method": "r²SCAN", "program": "dft", "energy_above_hull_meV_per_atom": 115, "magnetic_order": "ferromagnetic"}, "notes_on_the_results": {"notes": ["The mean plasma frequency is 1.00 eV for the majority spin and 1.38 eV for the minority spin, which add in squares. In these sums the two spins have 0.45 and 0.54 states per eV and atom, with root-mean-square velocities of 1.07 and 1.37 × 10⁵ m/s. With one relaxation time, the current's spin polarisation is 32%, in favour of the minority spin."]}, "run_times": {"this_property": ["r²SCAN single point with band energies, 14 runs (28 atoms, 6×6×6 k-mesh, spin-polarised): from 25 s (bands at 16 k-points) to 3.6 min (bands at 182 k-points) on 16 vCPUs, summing to 25 min.", "BoltzTraP2, band interpolation and Boltzmann transport, 6 runs (28 atoms, 38 bands): from 6 s (72 irreducible k-points) to 46 s (969 irreducible k-points) on 4 vCPUs (AMD EPYC), summing to 99 s.", "Together these used 6.8 vCPU-hours."]}}